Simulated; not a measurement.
{"formula": "Gd3NbO7", "space_group": "Pc", "property": "refractive index and optical absorption", "method": {"name": "r²SCAN by independent particles, moved to HSE06's gap, without excitons, local fields, phonons or spin–orbit coupling", "program": "dft", "known_error": "We have no test on magnets, and in our tests on 54 other crystals with direct gaps over 1.2 eV, it missed the refractive index measured below the gap by 3% on average."}, "notes": ["In a magnet one shift for all transitions is crude, and those within an ion's own shell, which colour many such crystals, are missing. r²SCAN misplaces the f levels of Gd, so the transitions from or to them are unreliable.", "The onsets share the error of HSE06's gap. In our tests on 35 oxides of early transition metals to which it gave over 4 eV, HSE06's gap was always wider than the measured one, mostly an edge of absorption, by 1.0 eV on average.", "Coordinates of k are in the reciprocal axes of the conventional cell.", "The remaining notes are on the crystal's structure and ground state.", "In a wide-gap oxide of Ti, V, Nb, Ta, Mo or W, the gap in r²SCAN is typically 0 to 15% below the measured edge of absorption, by our tests.", "r²SCAN can choose the wrong magnetic order, or give one to a crystal that really has none."], "caution": "The crystal's structure or ground state is in some doubt; see the notes after the results.", "values": {"refractive_index_at_long_wavelengths": 2.06, "electronic_permittivity": 4.26, "refractive_index_at_589_nm": 2.11, "refractive_index_at_589_nm_by_polarisation": {"at 23° from a": 2.05, "along b": 2.13, "at 51° from c": 2.14}, "birefringence_at_long_wavelengths": 0.087, "birefringence_at_589_nm": 0.095, "abbe_number": 34, "onset_of_direct_absorption_at_1_per_μm_eV": 4.54, "onset_above_band_gap_eV": 0.08, "onset_of_direct_absorption_at_10_per_μm_eV": 5.34, "direct_absorption_at_589_nm_per_μm": 0, "efficiency_of_an_ideal_solar_cell_0.5_μm_thick_by_direct_absorption_percent": 0.0}, "structure": {"cell": {"a": 8.136, "b": 5.625, "c": 7.661, "beta": 117.95}, "sites": [["Gd", "2a", 0, -0.0044, 0], ["Gd", "2a", 0.216, 0.4768, 0.925], ["Gd", "2a", 0.4596, 0.0336, 0.3705], ["Nb", "2a", 0.6799, 0.4696, 0.7449], ["O", "2a", 0.1255, 0.1167, 0.8066], ["O", "2a", 0.2082, 0.2859, 0.185], ["O", "2a", 0.4048, 0.2482, 0.6321], ["O", "2a", 0.5115, 0.268, 0.1157], ["O", "2a", 0.6728, 0.349, 0.5101], ["O", "2a", 0.7404, 0.185, 0.9055], ["O", "2a", 0.9183, 0.3873, 0.3539]], "relaxed_in": "r²SCAN", "starting_structure": "a calculated one from the Alexandria database"}, "ground_state": {"method": "r²SCAN", "program": "dft", "energy_above_hull_meV_per_atom": 116, "magnetic_order": "antiferromagnetic", "kind_of_order_is_decided_in_this_method": false}, "notes_on_the_results": {"notes": ["Every transition is moved up by 1.22 eV, which makes the least direct gap 4.52 eV, as in HSE06. The band gap in HSE06 is 4.46 eV, and without phonons nothing is absorbed between the two.", "The transition across r²SCAN's least direct gap, at the zone-boundary point k = (0.5, 0, 0), is weak: its Kane energy 2|p|²/m is 0.03 eV, as a mean over polarisations. The first transition at that point whose mean Kane energy is 1 eV or more lies 2.93 eV higher.", "Some polarisation reaches 1 per μm at 4.52 eV, and each has done so by 4.68 eV. But they don't all reach it at once until 4.91 eV.", "Up to 12 eV, the mean ε₂, smoothed by 0.1 eV, has peaks of 4.5 at 6.6 eV and 5.6 at 9.8 eV.", "The remaining notes are on the crystal's structure and ground state.", "The crystal's relaxation moved far from the starting structure.", "The crystal lies 116 meV per atom above another structure of this formula, one from the Materials Project in space group C222_1.", "The magnetic order is undecided, since the lowest states are too close to rank with confidence.", "The gap depends on the order: in r²SCAN and on the same k-points, another state, with a net moment of 7.0 μB per formula unit, has a gap that is 0.12 eV narrower."]}, "run_times": {"this_property": ["HSE06 single point with band energies (22 atoms, 24 k-points, bands at 4 k-points, spin-polarised): 61 s on 16 vCPUs (AMD EPYC).", "r²SCAN single point with independent-particle optics (22 atoms, 144 k-points, 72-point k-mesh for the optics, 258 bands, k·p interpolation between the k-points, spin-polarised): 4.8 min on 16 vCPUs (Intel Xeon).", "r²SCAN single point with independent-particle optics (22 atoms, 144 k-points, 1 k-point for the optics, 117 empty bands, spin-polarised): 5.5 min on 16 vCPUs (Intel Xeon).", "Together these used 3.0 vCPU-hours."]}}